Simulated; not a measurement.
{"material": "Pd₃Sn on AlN(0001)", "family": "contacts to nitride semiconductors", "design": {"semiconductor": "AlN", "face": "(0001)", "contact": "Pd3Sn"}, "name": "Pd₃Sn on AlN(0001)", "semiconductor": "AlN", "semiconductor_face": "(0001)", "contact": "Pd3Sn", "contact_structure": "relaxed from COD 9004160", "contact_space_group": "Pm-3m", "spin": "none, so any magnetic order is left out", "terminating_element": null, "segregated_element": null, "method": "Periodic cells of alternating semiconductor and contact, each with two interfaces and its own orientation of the contact, which takes the strain. The learned potential PET-MAD chose each cell's endings and arrangement. Our DFT code then relaxed all but the semiconductor's middle in r²SCAN (PAW, 480 eV). A barrier joins r²SCAN's Fermi level to the bulk's HSE06 band edges through the electrostatic potential in that middle, with spin–orbit coupling in the valence edge. It is the named face's, and the interface energy is the mean of that face's and the opposite one's. The interface energy is against the bulk semiconductor and the strained contact, whose strain energy is the learned potential's, at the chemical potentials given, which are in the middle of any range that is left free, and against the pure element for any added atoms. That with no reservoir has each cell at the potentials that favour it least, of those that the two crystals allow. A relaxation has settled once its forces are under 0.12 eV/Å and the next step promises under 0.03 eV, or once they are under 0.35 eV/Å and two steps have gained under 0.03 eV.", "check_against_measurements": {"summary": "This method failed its comparison with measurements on such contacts. Against published electron barriers of 13 contacts on GaN and AlN, it was 1.16 eV off (root mean square), though studies of n-type and p-type layers differ by more than that among themselves. Within one study, the difference between two contacts was 1.00 eV off, which is worse than the 0.42 eV of predicting none. AlGaN₂, BN, most compounds and interface energies are unchecked. That comparison came before the search was made to favour stoichiometric faces, and a rerun of most of its cases was still worse than predicting none. The calculated gaps of GaN and AlN are 3.15 and 5.61 eV, against a measured 3.43 (Liu et al., MRS Proceedings) and 6.02 (Physical Review B 82, 075208, 2010). So these values are this method's, and aren't known to be a real contact's.", "properties": {}}, "notes": ["on this polar face the barrier is rough, as the potential's slope in the semiconductor's middle is followed in a straight line to the face", "every interface is clean and at 0 K; the search lets the outer 3 to 4 Å of each crystal mix, which for a reactive metal can take up most or all of the contact, as that may be only 11 Å thick", "the search is short and can miss the lowest arrangement, and the barriers have no image lowering or band bending", "the k-mesh is shifted to leave out the zone's centre, so states at a band's very edge aren't sampled; a negative barrier means that the Fermi level lies in the band, and its size is rough", "VASP supplied the band edges' small steps from the k-mesh to the true extrema, and the spin–orbit shift", "in choosing the cells, any more or less N than a stoichiometric face has was priced at whichever end of the semiconductor's range of chemical potentials favours it least", "the search could add or remove outer atoms, so the element that meets the contact needn't be the one that usually ends this face"], "electron_barrier_eV": 2.56, "hole_barrier_eV": 3.05, "hse06_band_gap_eV": 5.61, "interface_energy_J_per_m2": 2.13, "interface_energy_with_no_reservoir_J_per_m2": 2.15, "values_are": "means over the cells", "cells_without_a_result": 0, "barrier_standard_error_eV": 0.28, "barrier_standard_error_is": "from these cells' scatter", "chemical_potentials_against_the_elements_eV": {"Al": -1.63, "N": -1.63, "Pd": -0.36, "Sn": -1.08}, "cells": [{"contact_face": "(100)", "contact_strains_percent": [-1.2, -5.0], "area_angstrom2": 75.2, "formula": "Al81N81Pd59Sn20", "electron_barrier_eV": 2.84, "hole_barrier_eV": 2.77, "interface_energy_J_per_m2": 1.92, "rough_electron_barrier_at_the_opposite_face_eV": 3.55, "k_mesh": [6, 2, 1], "largest_force_eV_per_angstrom": 0.014, "relaxation_settled": true, "thickest_mixed_layer_angstrom": 0.0, "contact_atoms": 79, "contact_atoms_over_3.6_angstrom_from_the_semiconductors": 60, "structure_from_the_learned_potential": {"lattice_angstrom": [[0.0, 5.38, 0.0], [-13.977, -2.69, 0.0], [5.136, 1.755, 39.366]], "species": ["Pd", "Pd", "Pd", "Pd", "Pd", "Pd", "Pd", "Pd", "Pd", "Pd", "Sn", "Pd", "Pd", "Sn", "Sn", "Sn", "Sn", "Pd", "Pd", "N", "N", "N", "N", "N", "N", "N", "N", "N", "Al", "Al", "Al", "Al", "Al", "Al", "Al", "Al", "Al", "N", "N", "N", "N", "N", "N", "N", "N", "N", "Al", "Al", "Al", "Al", "Al", "Al", "Al", "Al", "Al", "N", "N", "N", "N", "N", "N", "N", "N", "N", "Al", "Al", "Al", "Al", "Al", "Al", "Al", "Al", "Al", "N", "N", "N", "N", "N", "N", "N", "N", "N", "Al", "Al", "Al", "Al", "Al", "Al", "Al", "Al", "Al", "N", "N", "N", "N", "N", "N", "N", "N", "N", "Al", "Al", "Al", "Al", "Al", "Al", "Al", "Al", "Al", "N", "N", "N", "N", "N", "N", "N", "N", "N", "Al", "Al", "Al", "Al", "Al", "Al", "Al", "Al", "Al", "N", "N", "N", "N", "N", "N", "N", "N", "N", "Al", "Al", "Al", "Al", "Al", "Al", "Al", "Al", "Al", "N", "N", "N", "N", "N", "N", "N", "N", "N", "Al", "Al", "Al", "Al", "Al", "Al", "Al", "Al", "Al", "N", "N", "N", "N", "N", "N", "N", "N", "N", "Al", "Al", "Al", "Al", "Al", "Al", "Al", "Al", "Al", "Pd", "Pd", "Pd", "Pd", "Pd", "Pd", "Pd", "Pd", "Pd", "Pd", "Pd", "Pd", "Pd", "Pd", "Pd", "Sn", "Sn", "Sn", "Sn", "Sn", "Pd", "Pd", "Pd", "Pd", "Pd", "Pd", "Pd", "Pd", "Pd", "Pd", "Pd", "Pd", "Pd", "Pd", "Pd", "Sn", "Sn", "Sn", "Sn", "Sn", "Pd", "Pd", "Pd", "Pd", "Pd", "Pd", "Pd", "Pd", "Pd", "Pd", "Pd", "Pd", "Pd", "Pd", "Pd", "Sn", "Sn", "Sn", "Sn", "Sn"], "cartesian_positions_angstrom": [[-8.242, 1.363, -14.592], [-2.628, 4.052, -14.593], [-2.632, 1.368, -14.588], [-8.238, -1.322, -14.587], [-11.036, -1.314, -14.433], [-13.812, -1.314, -14.428], [-11.036, 1.364, -14.413], [-13.812, 1.363, -14.41], [-5.433, 4.06, -14.301], [-5.437, 1.37, -14.299], [-12.422, 0.004, -12.498], [-1.492, 2.716, -12.388], [-9.386, 0.027, -12.388], [-6.675, 0.018, -12.345], [-4.198, 2.709, -12.341], [-0.784, 0.039, -12.344], [-10.092, 2.73, -12.342], [-3.431, 0.013, -12.338], [-7.448, 2.703, -12.336], [-12.424, -0.008, -10.333], [-10.836, 2.687, -10.294], [-0.037, -0.003, -10.294], [-4.638, 2.686, -10.221], [-6.233, -0.004, -10.223], [-1.553, 2.688, -10.187], [-9.318, -0.002, -10.187], [-3.124, -0.003, -10.163], [-7.747, 2.687, -10.162], [-12.424, 1.805, -9.749], [-0.02, 1.798, -9.692], [-10.851, -0.891, -9.692], [-6.208, 1.799, -9.655], [-4.662, -0.89, -9.655], [-3.081, 1.775, -9.63], [-7.789, -0.914, -9.63], [-9.281, 1.766, -9.63], [-1.59, 4.456, -9.63], [-12.423, 1.793, -7.838], [-13.961, -0.9, -7.791], [-10.886, -0.9, -7.791], [-6.201, 1.787, -7.752], [-4.669, 4.477, -7.752], [-9.324, 1.794, -7.742], [-3.102, 1.795, -7.734], [-1.547, 4.484, -7.742], [-7.768, -0.895, -7.734], [-12.424, 0.005, -7.19], [-13.968, -2.69, -7.185], [-10.879, 2.69, -7.185], [-9.327, -0.005, -7.17], [-1.543, 2.685, -7.17], [-7.76, 2.687, -7.165], [-3.111, -0.003, -7.165], [-4.656, 2.688, -7.155], [-6.214, -0.002, -7.155], [-12.424, 0.006, -5.288], [-9.325, -0.004, -5.271], [-10.879, 2.69, -5.284], [-6.212, -0.001, -5.261], [-7.765, 2.686, -5.266], [-3.106, -0.004, -5.266], [-4.658, 2.689, -5.261], [0.009, 0.0, -5.284], [-1.545, 2.686, -5.271], [0.004, 1.792, -4.682], [-10.875, -0.897, -4.682], [-12.424, 1.793, -4.678], [-7.768, -0.899, -4.68], [-9.321, 1.792, -4.684], [-4.659, 4.482, -4.674], [-6.212, 1.792, -4.674], [-1.55, 4.482, -4.684], [-3.104, 1.791, -4.68], [0.0, 1.793, -2.781], [-10.871, -0.897, -2.781], [-12.424, 1.793, -2.781], [-7.765, -0.897, -2.781], [-9.318, 1.793, -2.781], [-4.659, 4.483, -2.781], [-6.212, 1.793, -2.781], [-1.553, 4.483, -2.781], [-3.106, 1.793, -2.781], [-12.424, 0.0, -2.193], [-9.318, 0.0, -2.193], [-10.871, 2.69, -2.193], [-6.212, 0.0, -2.193], [-7.765, 2.69, -2.193], [-3.106, 0.0, -2.193], [-4.659, 2.69, -2.193], [0.0, 0.0, -2.193], [-1.553, 2.69, -2.193], [-12.424, 0.0, -0.294], [-9.318, 0.0, -0.294], [-10.871, 2.69, -0.294], [-6.212, 0.0, -0.294], [-7.765, 2.69, -0.294], [-3.106, 0.0, -0.294], [-4.659, 2.69, -0.294], [0.0, 0.0, -0.294], [-1.553, 2.69, -0.294], [0.0, 1.793, 0.294], [-10.871, -0.897, 0.294], [-12.424, 1.793, 0.294], [-7.765, -0.897, 0.294], [-9.318, 1.793, 0.294], [-4.659, 4.483, 0.294], [-6.212, 1.793, 0.294], [-1.553, 4.483, 0.294], [-3.106, 1.793, 0.294], [0.0, 1.793, 2.193], [-10.871, -0.897, 2.193], [-12.424, 1.793, 2.193], [-7.765, -0.897, 2.193], [-9.318, 1.793, 2.193], [-4.659, 4.483, 2.193], [-6.212, 1.793, 2.193], [-1.553, 4.483, 2.193], [-3.106, 1.793, 2.193], [-12.424, 0.0, 2.781], [-9.318, 0.0, 2.781], [-10.871, 2.69, 2.781], [-6.212, 0.0, 2.781], [-7.765, 2.69, 2.781], [-3.106, 0.0, 2.781], [-4.659, 2.69, 2.781], [0.0, 0.0, 2.781], [-1.553, 2.69, 2.781], [-12.423, 0.0, 4.689], [-9.317, 0.0, 4.687], [-10.871, 2.69, 4.688], [-6.212, 0.001, 4.685], [-7.766, 2.69, 4.688], [-3.105, 0.001, 4.684], [-4.659, 2.69, 4.69], [-0.001, 0.001, 4.685], [-1.553, 2.69, 4.689], [-0.0, 1.792, 5.269], [-10.868, -0.896, 5.267], [-12.426, 1.796, 5.265], [-7.764, -0.896, 5.266], [-9.319, 1.793, 5.268], [-4.658, 4.487, 5.263], [-6.214, 1.792, 5.268], [-1.554, 4.485, 5.266], [-3.105, 1.792, 5.268], [-4.656, -0.889, 7.171], [-12.429, 1.799, 7.175], [-1.554, 4.488, 7.175], [-7.76, -0.894, 7.177], [-10.864, -0.895, 7.179], [-9.32, 1.793, 7.179], [-6.216, 1.792, 7.181], [-13.975, -0.898, 7.182], [-3.103, 1.791, 7.182], [-4.66, 2.698, 7.73], [-12.419, 0.006, 7.738], [-1.551, 2.699, 7.745], [-10.875, 2.69, 7.746], [-7.771, 2.695, 7.749], [-9.309, 0.001, 7.755], [-6.208, -0.002, 7.754], [-0.006, 5.377, 7.76], [-3.104, -0.003, 7.759], [-4.662, 2.696, 9.642], [-12.418, 0.002, 9.656], [-1.552, 2.693, 9.664], [-7.772, 2.688, 9.673], [-10.879, 2.683, 9.673], [-9.309, -0.008, 9.685], [-6.206, -0.009, 9.689], [-0.009, 5.37, 9.696], [-3.108, -0.011, 9.697], [-3.114, 1.808, 10.233], [-6.212, 1.802, 10.24], [-13.967, -0.885, 10.252], [-10.867, -0.899, 10.265], [-9.333, 1.794, 10.296], [-12.435, 1.781, 10.31], [-7.749, -0.907, 10.341], [-4.655, 4.462, 10.337], [-1.563, 4.466, 10.374], [-5.869, 0.385, 12.418], [-11.496, 3.035, 12.432], [-5.912, 3.1, 12.457], [-3.075, 0.455, 12.423], [-3.103, 3.175, 12.452], [-11.451, 0.356, 12.455], [-0.275, 3.194, 12.463], [-0.302, 0.482, 12.443], [-8.66, 0.496, 12.465], [-8.708, 3.191, 12.483], [-4.496, 1.773, 14.51], [-12.853, -0.918, 14.532], [-10.103, 1.774, 14.553], [-7.263, -0.906, 14.565], [-1.696, 4.476, 14.565], [-1.687, 1.777, 14.449], [-7.293, 1.773, 14.491], [-10.062, -0.915, 14.524], [-4.48, 4.477, 14.53], [-12.883, 1.781, 14.536], [-0.299, 3.116, 16.593], [-11.475, 3.123, 16.61], [-5.878, 3.118, 16.596], [-3.09, 0.44, 16.596], [-8.686, 0.434, 16.603], [-3.092, 3.117, 16.586], [-0.296, 0.437, 16.602], [-8.68, 3.118, 16.598], [-5.883, 0.439, 16.604], [-11.483, 0.431, 16.607], [-1.708, 4.465, 18.666], [-12.865, -0.912, 18.677], [-7.28, -0.913, 18.657], [-4.474, 1.778, 18.681], [-10.093, 1.776, 18.682], [-1.69, 1.776, 18.674], [-12.882, 1.776, 18.67], [-7.283, 1.777, 18.666], [-4.483, 4.466, 18.661], [-10.078, -0.914, 18.673], [-0.298, 3.123, 20.719], [-11.485, 3.124, 20.768], [-5.891, 3.127, 20.723], [-3.087, 0.428, 20.765], [-8.677, 0.427, 20.725], [-3.086, 3.125, 20.766], [-0.299, 0.432, 20.718], [-8.678, 3.126, 20.723], [-5.892, 0.427, 20.725], [-11.486, 0.429, 20.769], [-1.585, 4.466, 22.829], [-12.989, -0.913, 22.828], [-7.288, -0.918, 22.825], [-4.556, 1.778, 22.779], [-10.012, 1.777, 22.779], [-1.722, 1.775, 22.837], [-12.85, 1.776, 22.837], [-7.284, 1.775, 22.808], [-4.481, 4.466, 22.822], [-10.09, -0.914, 22.822]]}, "structure_relaxed_in_r2scan": {"lattice_angstrom": [[0.0, 5.38, 0.0], [-13.977, -2.69, 0.0], [5.141, 1.755, 39.319]], "species": ["Pd", "Pd", "Pd", "Pd", "Pd", "Pd", "Pd", "Pd", "Pd", "Pd", "Sn", "Pd", "Pd", "Sn", "Sn", "Sn", "Sn", "Pd", "Pd", "N", "N", "N", "N", "N", "N", "N", "N", "N", "Al", "Al", "Al", "Al", "Al", "Al", "Al", "Al", "Al", "N", "N", "N", "N", "N", "N", "N", "N", "N", "Al", "Al", "Al", "Al", "Al", "Al", "Al", "Al", "Al", "N", "N", "N", "N", "N", "N", "N", "N", "N", "Al", "Al", "Al", "Al", "Al", "Al", "Al", "Al", "Al", "N", "N", "N", "N", "N", "N", "N", "N", "N", "Al", "Al", "Al", "Al", "Al", "Al", "Al", "Al", "Al", "N", "N", "N", "N", "N", "N", "N", "N", "N", "Al", "Al", "Al", "Al", "Al", "Al", "Al", "Al", "Al", "N", "N", "N", "N", "N", "N", "N", "N", "N", "Al", "Al", "Al", "Al", "Al", "Al", "Al", "Al", "Al", "N", "N", "N", "N", "N", "N", "N", "N", "N", "Al", "Al", "Al", "Al", "Al", "Al", "Al", "Al", "Al", "N", "N", "N", "N", "N", "N", "N", "N", "N", "Al", "Al", "Al", "Al", "Al", "Al", "Al", "Al", "Al", "N", "N", "N", "N", "N", "N", "N", "N", "N", "Al", "Al", "Al", "Al", "Al", "Al", "Al", "Al", "Al", "Pd", "Pd", "Pd", "Pd", "Pd", "Pd", "Pd", "Pd", "Pd", "Pd", "Pd", "Pd", "Pd", "Pd", "Pd", "Sn", "Sn", "Sn", "Sn", "Sn", "Pd", "Pd", "Pd", "Pd", "Pd", "Pd", "Pd", "Pd", "Pd", "Pd", "Pd", "Pd", "Pd", "Pd", "Pd", "Sn", "Sn", "Sn", "Sn", "Sn", "Pd", "Pd", "Pd", "Pd", "Pd", "Pd", "Pd", "Pd", "Pd", "Pd", "Pd", "Pd", "Pd", "Pd", "Pd", "Sn", "Sn", "Sn", "Sn", "Sn"], "cartesian_positions_angstrom": [[-8.238, 1.369, -14.56], [-2.634, 4.059, -14.56], [-2.634, 1.371, -14.558], [-8.237, -1.318, -14.558], [-11.033, -1.316, -14.389], [-13.815, -1.315, -14.386], [-11.034, 1.371, -14.372], [-13.815, 1.372, -14.378], [-5.438, 4.064, -14.257], [-5.435, 1.374, -14.252], [-12.424, 0.012, -12.502], [-1.468, 2.717, -12.374], [-9.403, 0.031, -12.373], [-6.686, 0.029, -12.324], [-4.186, 2.721, -12.325], [-0.836, 0.039, -12.336], [-10.034, 2.732, -12.336], [-3.488, 0.024, -12.329], [-7.382, 2.712, -12.329], [-12.424, -0.006, -10.334], [-10.826, 2.692, -10.289], [-0.044, 0.002, -10.289], [-4.631, 2.691, -10.208], [-6.24, 0.002, -10.208], [-1.555, 2.693, -10.164], [-9.316, 0.003, -10.164], [-3.128, 0.002, -10.135], [-7.743, 2.692, -10.135], [-12.424, 1.811, -9.758], [-0.019, 1.802, -9.694], [-10.852, -0.888, -9.694], [-6.204, 1.804, -9.649], [-4.667, -0.886, -9.649], [-3.082, 1.779, -9.621], [-7.789, -0.911, -9.62], [-9.278, 1.772, -9.622], [-1.593, 4.462, -9.622], [-12.424, 1.794, -7.834], [-13.961, -0.899, -7.783], [-10.886, -0.899, -7.783], [-6.198, 1.788, -7.739], [-4.673, 4.477, -7.739], [-9.324, 1.797, -7.729], [-3.102, 1.797, -7.719], [-1.546, 4.486, -7.729], [-7.769, -0.892, -7.719], [-12.424, 0.007, -7.192], [-13.966, -2.688, -7.186], [-10.881, 2.692, -7.186], [-9.329, -0.003, -7.171], [-1.542, 2.687, -7.171], [-7.758, 2.688, -7.166], [-3.113, -0.002, -7.166], [-4.656, 2.69, -7.151], [-6.214, -0.0, -7.151], [-12.424, 0.009, -5.285], [-9.327, -0.004, -5.267], [-10.879, 2.692, -5.28], [-6.213, 0.0, -5.253], [-7.766, 2.687, -5.262], [-3.105, -0.003, -5.262], [-4.658, 2.69, -5.253], [0.009, 0.002, -5.28], [-1.544, 2.686, -5.267], [0.005, 1.794, -4.686], [-10.876, -0.896, -4.686], [-12.424, 1.796, -4.682], [-7.768, -0.898, -4.684], [-9.321, 1.792, -4.689], [-4.658, 4.483, -4.677], [-6.212, 1.794, -4.677], [-1.549, 4.482, -4.689], [-3.102, 1.792, -4.684], [0.0, 1.793, -2.781], [-10.871, -0.897, -2.781], [-12.424, 1.793, -2.781], [-7.765, -0.897, -2.781], [-9.318, 1.793, -2.781], [-4.659, 4.483, -2.781], [-6.212, 1.793, -2.781], [-1.553, 4.483, -2.781], [-3.106, 1.793, -2.781], [-12.424, 0.0, -2.193], [-9.318, 0.0, -2.193], [-10.871, 2.69, -2.193], [-6.212, 0.0, -2.193], [-7.765, 2.69, -2.193], [-3.106, 0.0, -2.193], [-4.659, 2.69, -2.193], [0.0, 0.0, -2.193], [-1.553, 2.69, -2.193], [-12.424, 0.0, -0.294], [-9.318, 0.0, -0.294], [-10.871, 2.69, -0.294], [-6.212, 0.0, -0.294], [-7.765, 2.69, -0.294], [-3.106, 0.0, -0.294], [-4.659, 2.69, -0.294], [0.0, 0.0, -0.294], [-1.553, 2.69, -0.294], [0.0, 1.793, 0.294], [-10.871, -0.897, 0.294], [-12.424, 1.793, 0.294], [-7.765, -0.897, 0.294], [-9.318, 1.793, 0.294], [-4.659, 4.483, 0.294], [-6.212, 1.793, 0.294], [-1.553, 4.483, 0.294], [-3.106, 1.793, 0.294], [0.0, 1.793, 2.193], [-10.871, -0.897, 2.193], [-12.424, 1.793, 2.193], [-7.765, -0.897, 2.193], [-9.318, 1.793, 2.193], [-4.659, 4.483, 2.193], [-6.212, 1.793, 2.193], [-1.553, 4.483, 2.193], [-3.106, 1.793, 2.193], [-12.424, 0.0, 2.781], [-9.318, 0.0, 2.781], [-10.871, 2.69, 2.781], [-6.212, 0.0, 2.781], [-7.765, 2.69, 2.781], [-3.106, 0.0, 2.781], [-4.659, 2.69, 2.781], [0.0, 0.0, 2.781], [-1.553, 2.69, 2.781], [-12.424, -0.001, 4.686], [-9.316, -0.001, 4.683], [-10.871, 2.689, 4.684], [-6.213, -0.001, 4.682], [-7.766, 2.689, 4.685], [-3.105, -0.001, 4.681], [-4.659, 2.688, 4.687], [-0.002, -0.001, 4.682], [-1.553, 2.689, 4.685], [-0.001, 1.79, 5.27], [-10.868, -0.897, 5.268], [-12.426, 1.795, 5.266], [-7.764, -0.898, 5.27], [-9.318, 1.791, 5.27], [-4.658, 4.486, 5.265], [-6.215, 1.791, 5.268], [-1.553, 4.483, 5.27], [-3.104, 1.79, 5.269], [-4.657, -0.891, 7.165], [-12.429, 1.797, 7.168], [-1.554, 4.483, 7.175], [-7.762, -0.899, 7.175], [-10.865, -0.897, 7.172], [-9.32, 1.789, 7.174], [-6.217, 1.789, 7.173], [-13.977, -0.902, 7.175], [-3.104, 1.788, 7.174], [-4.66, 2.695, 7.735], [-12.422, 0.003, 7.741], [-1.552, 2.691, 7.757], [-10.874, 2.688, 7.752], [-7.77, 2.689, 7.761], [-9.312, -0.003, 7.766], [-6.209, -0.005, 7.762], [-0.005, 5.374, 7.77], [-3.106, -0.006, 7.769], [-4.659, 2.694, 9.626], [-12.424, 0.001, 9.638], [-1.553, 2.681, 9.658], [-7.769, 2.677, 9.666], [-10.873, 2.682, 9.659], [-9.314, -0.014, 9.678], [-6.209, -0.013, 9.676], [-0.003, 5.365, 9.687], [-3.108, -0.014, 9.687], [-3.119, 1.807, 10.251], [-6.202, 1.801, 10.25], [-13.964, -0.887, 10.271], [-10.877, -0.898, 10.27], [-9.332, 1.79, 10.31], [-12.425, 1.78, 10.31], [-7.752, -0.913, 10.342], [-4.656, 4.46, 10.337], [-1.56, 4.459, 10.366], [-5.854, 0.39, 12.428], [-11.506, 3.07, 12.438], [-5.922, 3.105, 12.456], [-3.07, 0.478, 12.455], [-3.113, 3.197, 12.455], [-11.44, 0.389, 12.45], [-0.272, 3.192, 12.474], [-0.302, 0.479, 12.468], [-8.641, 0.513, 12.489], [-8.721, 3.211, 12.491], [-4.502, 1.796, 14.488], [-12.863, -0.9, 14.511], [-10.096, 1.784, 14.524], [-7.265, -0.907, 14.539], [-1.688, 4.469, 14.536], [-1.692, 1.775, 14.501], [-7.29, 1.775, 14.533], [-10.072, -0.906, 14.562], [-4.484, 4.492, 14.581], [-12.878, 1.792, 14.578], [-0.294, 3.129, 16.596], [-11.48, 3.124, 16.596], [-5.884, 3.12, 16.594], [-3.088, 0.451, 16.579], [-8.678, 0.449, 16.593], [-3.088, 3.125, 16.575], [-0.301, 0.45, 16.601], [-8.687, 3.13, 16.589], [-5.879, 0.445, 16.602], [-11.471, 0.433, 16.596], [-1.731, 4.477, 18.658], [-12.841, -0.91, 18.664], [-7.284, -0.907, 18.645], [-4.457, 1.781, 18.671], [-10.102, 1.784, 18.674], [-1.681, 1.789, 18.688], [-12.889, 1.779, 18.678], [-7.283, 1.785, 18.682], [-4.491, 4.468, 18.667], [-10.073, -0.907, 18.681], [-0.297, 3.127, 20.702], [-11.48, 3.134, 20.777], [-5.888, 3.137, 20.716], [-3.085, 0.434, 20.776], [-8.678, 0.428, 20.72], [-3.085, 3.131, 20.774], [-0.293, 0.435, 20.702], [-8.672, 3.128, 20.719], [-5.891, 0.435, 20.714], [-11.487, 0.44, 20.773], [-1.558, 4.469, 22.821], [-13.009, -0.905, 22.821], [-7.282, -0.911, 22.822], [-4.571, 1.784, 22.778], [-9.996, 1.781, 22.778], [-1.724, 1.78, 22.832], [-12.843, 1.784, 22.836], [-7.282, 1.781, 22.814], [-4.475, 4.473, 22.813], [-10.093, -0.909, 22.812]]}}, {"contact_face": "(110)", "contact_strains_percent": [3.5, -5.0], "area_angstrom2": 66.8, "formula": "Al72N72Pd45Sn15", "electron_barrier_eV": 2.27, "hole_barrier_eV": 3.33, "interface_energy_J_per_m2": 2.34, "rough_electron_barrier_at_the_opposite_face_eV": 3.9, "k_mesh": [6, 2, 1], "largest_force_eV_per_angstrom": 0.092, "relaxation_settled": true, "thickest_mixed_layer_angstrom": 0.0, "contact_atoms": 60, "contact_atoms_over_3.6_angstrom_from_the_semiconductors": 41, "structure_from_the_learned_potential": {"lattice_angstrom": [[0.0, 5.38, 0.0], [-12.424, 0.0, 0.0], [6.141, -1.077, 37.222]], "species": ["Pd", "Pd", "Sn", "Sn", "Sn", "Pd", "Pd", "Pd", "Pd", "Pd", "Pd", "Pd", "Pd", "Sn", "Sn", "Pd", "Pd", "Sn", "N", "N", "N", "N", "N", "N", "N", "N", "Al", "Al", "Al", "Al", "Al", "Al", "Al", "Al", "N", "N", "N", "N", "N", "N", "N", "N", "Al", "Al", "Al", "Al", "Al", "Al", "Al", "Al", "N", "N", "N", "N", "N", "N", "N", "N", "Al", "Al", "Al", "Al", "Al", "Al", "Al", "Al", "N", "N", "N", "N", "N", "N", "N", "N", "Al", "Al", "Al", "Al", "Al", "Al", "Al", "Al", "N", "N", "N", "N", "N", "N", "N", "N", "Al", "Al", "Al", "Al", "Al", "Al", "Al", "Al", "N", "N", "N", "N", "N", "N", "N", "N", "Al", "Al", "Al", "Al", "Al", "Al", "Al", "Al", "N", "N", "N", "N", "N", "N", "N", "N", "Al", "Al", "Al", "Al", "Al", "Al", "Al", "Al", "N", "N", "N", "N", "N", "N", "N", "N", "Al", "Al", "Al", "Al", "Al", "Al", "Al", "Al", "N", "N", "N", "N", "N", "N", "N", "N", "Al", "Al", "Al", "Al", "Al", "Al", "Al", "Al", "Pd", "Pd", "Pd", "Pd", "Pd", "Pd", "Pd", "Pd", "Sn", "Sn", "Sn", "Pd", "Pd", "Pd", "Pd", "Pd", "Pd", "Pd", "Pd", "Sn", "Pd", "Sn", "Pd", "Sn", "Pd", "Pd", "Pd", "Pd", "Pd", "Pd", "Pd", "Sn", "Pd", "Sn", "Pd", "Sn", "Pd", "Pd", "Pd", "Pd", "Pd", "Pd"], "cartesian_positions_angstrom": [[-11.909, 0.091, -15.165], [-3.614, 0.094, -15.169], [-7.761, 2.776, -15.065], [-3.662, 2.789, -15.038], [-11.862, 2.787, -15.038], [-7.761, 0.089, -14.8], [-1.551, 1.445, -13.706], [-1.553, 4.114, -13.743], [-5.574, 1.457, -13.582], [-9.95, 1.448, -13.57], [-9.949, 4.145, -13.533], [-5.575, 4.157, -13.523], [-7.759, 2.761, -12.38], [-12.062, 0.101, -12.327], [-3.46, 0.105, -12.328], [-3.516, 2.779, -12.158], [-12.013, 2.778, -12.16], [-7.771, 0.097, -12.006], [-1.555, 2.686, -10.273], [-9.216, 5.365, -10.242], [-6.317, 5.366, -10.241], [-4.635, 2.68, -10.224], [-10.897, 2.681, -10.221], [-3.143, -0.002, -10.211], [-12.389, -0.002, -10.213], [-7.766, 2.688, -10.183], [-6.203, 1.792, -9.72], [-9.329, 1.792, -9.72], [-1.554, 4.451, -9.708], [-4.732, 4.46, -9.699], [-10.801, 4.46, -9.697], [-3.089, 1.811, -9.647], [-0.021, 1.811, -9.648], [-7.766, 4.417, -9.506], [-1.553, 4.488, -7.79], [-6.206, 1.788, -7.774], [-9.324, 1.788, -7.774], [-4.674, 4.488, -7.782], [-10.856, 4.488, -7.78], [-3.1, 1.793, -7.749], [-0.007, 1.793, -7.749], [-7.765, 4.468, -7.661], [-3.11, 5.376, -7.19], [-4.662, 2.691, -7.188], [-12.421, 5.376, -7.19], [-10.868, 2.691, -7.188], [-1.553, 2.696, -7.175], [-7.765, 2.657, -7.157], [-9.327, 0.009, -7.155], [-6.202, 0.009, -7.156], [-9.324, 0.002, -5.259], [-10.871, 2.691, -5.279], [-6.206, 5.381, -5.259], [-7.765, 2.677, -5.259], [-3.106, 5.376, -5.282], [-4.659, 2.691, -5.279], [-0.001, -0.003, -5.282], [-1.553, 2.692, -5.272], [-10.875, 4.481, -4.682], [0.0, 1.792, -4.691], [-7.765, 4.48, -4.688], [-9.323, 1.793, -4.677], [-4.656, 4.481, -4.682], [-6.208, 1.793, -4.677], [-1.553, 4.484, -4.686], [-3.107, 1.792, -4.691], [-10.871, 4.483, -2.781], [0.0, 1.793, -2.781], [-7.765, 4.483, -2.781], [-9.318, 1.793, -2.781], [-4.659, 4.483, -2.781], [-6.212, 1.793, -2.781], [-1.553, 4.483, -2.781], [-3.106, 1.793, -2.781], [-9.318, 0.0, -2.193], [-10.871, 2.69, -2.193], [-6.212, 5.38, -2.193], [-7.765, 2.69, -2.193], [-3.106, 5.38, -2.193], [-4.659, 2.69, -2.193], [0.0, 0.0, -2.193], [-1.553, 2.69, -2.193], [-9.318, 0.0, -0.294], [-10.871, 2.69, -0.294], [-6.212, 5.38, -0.294], [-7.765, 2.69, -0.294], [-3.106, 5.38, -0.294], [-4.659, 2.69, -0.294], [0.0, 0.0, -0.294], [-1.553, 2.69, -0.294], [-10.871, 4.483, 0.294], [0.0, 1.793, 0.294], [-7.765, 4.483, 0.294], [-9.318, 1.793, 0.294], [-4.659, 4.483, 0.294], [-6.212, 1.793, 0.294], [-1.553, 4.483, 0.294], [-3.106, 1.793, 0.294], [-10.871, 4.483, 2.193], [0.0, 1.793, 2.193], [-7.765, 4.483, 2.193], [-9.318, 1.793, 2.193], [-4.659, 4.483, 2.193], [-6.212, 1.793, 2.193], [-1.553, 4.483, 2.193], [-3.106, 1.793, 2.193], [-9.318, 0.0, 2.781], [-10.871, 2.69, 2.781], [-6.212, 5.38, 2.781], [-7.765, 2.69, 2.781], [-3.106, 5.38, 2.781], [-4.659, 2.69, 2.781], [0.0, 0.0, 2.781], [-1.553, 2.69, 2.781], [-9.314, -0.001, 4.693], [-10.867, 2.689, 4.689], [-6.215, 5.378, 4.694], [-7.765, 2.694, 4.693], [-3.11, 5.381, 4.689], [-4.663, 2.69, 4.69], [0.003, 0.001, 4.689], [-1.554, 2.686, 4.687], [-10.867, 4.482, 5.258], [0.003, 1.796, 5.257], [-7.764, 4.484, 5.278], [-9.313, 1.792, 5.262], [-4.663, 4.482, 5.263], [-6.216, 1.792, 5.263], [-1.554, 4.483, 5.244], [-3.111, 1.795, 5.26], [-1.553, 4.482, 7.15], [-6.218, 1.791, 7.18], [-9.31, 1.791, 7.18], [-10.869, 4.482, 7.174], [-12.418, 1.801, 7.177], [-4.659, 4.483, 7.183], [-3.113, 1.799, 7.18], [-7.764, 4.484, 7.214], [-0.008, 5.379, 7.706], [-3.095, 5.378, 7.717], [-1.555, 2.699, 7.721], [-7.763, 2.681, 7.758], [-10.854, 2.691, 7.738], [-4.676, 2.689, 7.745], [-9.33, 0.006, 7.753], [-6.2, 0.008, 7.758], [-0.034, 5.376, 9.626], [-3.062, 5.372, 9.643], [-7.762, 2.675, 9.701], [-1.557, 2.69, 9.656], [-10.828, 2.683, 9.676], [-4.706, 2.68, 9.684], [-6.175, 5.377, 9.699], [-9.363, 5.375, 9.695], [-7.769, 4.511, 10.196], [-12.416, 1.802, 10.19], [-3.117, 1.799, 10.206], [-4.61, 4.476, 10.254], [-10.927, 4.472, 10.261], [-1.541, 4.455, 10.303], [-9.316, 1.763, 10.357], [-6.218, 1.762, 10.382], [-7.819, 2.937, 12.177], [-12.033, 0.393, 12.278], [-3.625, 0.399, 12.299], [-12.056, 3.104, 12.341], [-3.607, 3.1, 12.34], [-7.834, 0.296, 12.415], [-5.715, 1.707, 13.52], [-9.945, 1.71, 13.532], [-9.924, 4.392, 13.561], [-5.736, 4.397, 13.566], [-1.62, 4.406, 13.66], [-1.614, 1.716, 13.711], [-7.827, 3.169, 14.923], [-11.951, 0.33, 15.068], [-3.71, 0.34, 15.084], [-3.712, 3.032, 15.142], [-11.952, 3.024, 15.152], [-7.828, 0.49, 15.178], [-9.883, 4.405, 16.458], [-9.91, 1.718, 16.455], [-1.618, 4.401, 16.505], [-1.62, 1.71, 16.49], [-5.778, 4.406, 16.463], [-5.75, 1.719, 16.457], [-7.832, 0.3, 17.967], [-7.832, 2.978, 17.79], [-11.964, 0.408, 17.892], [-11.971, 3.103, 17.972], [-3.697, 0.394, 17.907], [-3.692, 3.089, 17.96], [-9.925, 1.719, 19.348], [-9.908, 4.408, 19.292], [-1.619, 1.709, 19.313], [-1.622, 4.4, 19.379], [-5.738, 1.718, 19.347], [-5.754, 4.405, 19.295], [-7.831, 3.112, 20.621], [-7.831, 0.435, 20.735], [-12.035, 3.037, 20.81], [-12.029, 0.339, 20.752], [-3.63, 3.046, 20.801], [-3.637, 0.348, 20.765]]}, "structure_relaxed_in_r2scan": {"lattice_angstrom": [[0.0, 5.38, 0.0], [-12.424, 0.0, 0.0], [6.152, -1.096, 37.286]], "species": ["Pd", "Pd", "Sn", "Sn", "Sn", "Pd", "Pd", "Pd", "Pd", "Pd", "Pd", "Pd", "Pd", "Sn", "Sn", "Pd", "Pd", "Sn", "N", "N", "N", "N", "N", "N", "N", "N", "Al", "Al", "Al", "Al", "Al", "Al", "Al", "Al", "N", "N", "N", "N", "N", "N", "N", "N", "Al", "Al", "Al", "Al", "Al", "Al", "Al", "Al", "N", "N", "N", "N", "N", "N", "N", "N", "Al", "Al", "Al", "Al", "Al", "Al", "Al", "Al", "N", "N", "N", "N", "N", "N", "N", "N", "Al", "Al", "Al", "Al", "Al", "Al", "Al", "Al", "N", "N", "N", "N", "N", "N", "N", "N", "Al", "Al", "Al", "Al", "Al", "Al", "Al", "Al", "N", "N", "N", "N", "N", "N", "N", "N", "Al", "Al", "Al", "Al", "Al", "Al", "Al", "Al", "N", "N", "N", "N", "N", "N", "N", "N", "Al", "Al", "Al", "Al", "Al", "Al", "Al", "Al", "N", "N", "N", "N", "N", "N", "N", "N", "Al", "Al", "Al", "Al", "Al", "Al", "Al", "Al", "N", "N", "N", "N", "N", "N", "N", "N", "Al", "Al", "Al", "Al", "Al", "Al", "Al", "Al", "Pd", "Pd", "Pd", "Pd", "Pd", "Pd", "Pd", "Pd", "Sn", "Sn", "Sn", "Pd", "Pd", "Pd", "Pd", "Pd", "Pd", "Pd", "Pd", "Sn", "Pd", "Sn", "Pd", "Sn", "Pd", "Pd", "Pd", "Pd", "Pd", "Pd", "Pd", "Sn", "Pd", "Sn", "Pd", "Sn", "Pd", "Pd", "Pd", "Pd", "Pd", "Pd"], "cartesian_positions_angstrom": [[-11.925, 0.126, -15.163], [-3.602, 0.125, -15.164], [-7.766, 2.768, -15.03], [-3.684, 2.824, -15.044], [-11.841, 2.824, -15.043], [-7.764, 0.093, -14.833], [-1.552, 1.379, -13.618], [-1.552, 4.066, -13.833], [-5.596, 1.486, -13.644], [-9.932, 1.479, -13.635], [-9.941, 4.21, -13.514], [-5.586, 4.216, -13.507], [-7.763, 2.795, -12.352], [-12.054, 0.09, -12.322], [-3.473, 0.091, -12.322], [-3.539, 2.774, -12.181], [-11.99, 2.775, -12.18], [-7.765, 0.129, -12.01], [-1.552, 2.686, -10.212], [-9.218, 5.377, -10.23], [-6.311, 5.377, -10.23], [-4.63, 2.685, -10.232], [-10.898, 2.685, -10.231], [-3.142, 0.0, -10.212], [-12.387, 0.0, -10.212], [-7.764, 2.695, -10.163], [-6.2, 1.797, -9.707], [-9.328, 1.797, -9.707], [-1.552, 4.459, -9.697], [-4.73, 4.465, -9.693], [-10.799, 4.465, -9.693], [-3.091, 1.81, -9.64], [-0.014, 1.81, -9.639], [-7.764, 4.429, -9.509], [-1.553, 4.492, -7.779], [-6.203, 1.792, -7.765], [-9.326, 1.792, -7.765], [-4.673, 4.486, -7.775], [-10.856, 4.486, -7.775], [-3.105, 1.791, -7.741], [-0.0, 1.791, -7.74], [-7.764, 4.472, -7.658], [-3.11, 5.376, -7.183], [-4.662, 2.693, -7.178], [-12.419, 5.376, -7.183], [-10.866, 2.692, -7.178], [-1.553, 2.696, -7.178], [-7.764, 2.662, -7.158], [-9.327, 0.01, -7.155], [-6.202, 0.01, -7.155], [-9.324, 0.003, -5.256], [-10.871, 2.693, -5.27], [-6.205, 5.382, -5.256], [-7.765, 2.678, -5.256], [-3.106, 5.377, -5.274], [-4.658, 2.693, -5.27], [0.001, -0.003, -5.274], [-1.553, 2.693, -5.271], [-10.873, 4.482, -4.682], [-0.0, 1.793, -4.691], [-7.765, 4.48, -4.691], [-9.321, 1.794, -4.679], [-4.656, 4.482, -4.682], [-6.208, 1.794, -4.679], [-1.553, 4.484, -4.687], [-3.106, 1.793, -4.691], [-10.871, 4.483, -2.781], [0.0, 1.793, -2.781], [-7.765, 4.483, -2.781], [-9.318, 1.793, -2.781], [-4.659, 4.483, -2.781], [-6.212, 1.793, -2.781], [-1.553, 4.483, -2.781], [-3.106, 1.793, -2.781], [-9.318, 0.0, -2.193], [-10.871, 2.69, -2.193], [-6.212, 5.38, -2.193], [-7.765, 2.69, -2.193], [-3.106, 5.38, -2.193], [-4.659, 2.69, -2.193], [0.0, 0.0, -2.193], [-1.553, 2.69, -2.193], [-9.318, 0.0, -0.294], [-10.871, 2.69, -0.294], [-6.212, 5.38, -0.294], [-7.765, 2.69, -0.294], [-3.106, 5.38, -0.294], [-4.659, 2.69, -0.294], [0.0, 0.0, -0.294], [-1.553, 2.69, -0.294], [-10.871, 4.483, 0.294], [0.0, 1.793, 0.294], [-7.765, 4.483, 0.294], [-9.318, 1.793, 0.294], [-4.659, 4.483, 0.294], [-6.212, 1.793, 0.294], [-1.553, 4.483, 0.294], [-3.106, 1.793, 0.294], [-10.871, 4.483, 2.193], [0.0, 1.793, 2.193], [-7.765, 4.483, 2.193], [-9.318, 1.793, 2.193], [-4.659, 4.483, 2.193], [-6.212, 1.793, 2.193], [-1.553, 4.483, 2.193], [-3.106, 1.793, 2.193], [-9.318, 0.0, 2.781], [-10.871, 2.69, 2.781], [-6.212, 5.38, 2.781], [-7.765, 2.69, 2.781], [-3.106, 5.38, 2.781], [-4.659, 2.69, 2.781], [0.0, 0.0, 2.781], [-1.553, 2.69, 2.781], [-9.316, -0.001, 4.691], [-10.868, 2.69, 4.688], [-6.217, 5.379, 4.691], [-7.767, 2.694, 4.694], [-3.112, 5.381, 4.686], [-4.666, 2.69, 4.689], [0.001, 0.001, 4.686], [-1.556, 2.687, 4.682], [-10.869, 4.483, 5.262], [0.0, 1.796, 5.258], [-7.767, 4.484, 5.281], [-9.316, 1.791, 5.268], [-4.665, 4.484, 5.266], [-6.218, 1.791, 5.268], [-1.556, 4.481, 5.248], [-3.112, 1.796, 5.26], [-1.558, 4.48, 7.143], [-6.224, 1.786, 7.178], [-9.312, 1.787, 7.18], [-10.874, 4.483, 7.17], [-12.422, 1.801, 7.165], [-4.663, 4.484, 7.176], [-3.116, 1.8, 7.167], [-7.769, 4.485, 7.207], [-0.014, 5.382, 7.718], [-3.098, 5.381, 7.726], [-1.558, 2.695, 7.735], [-7.767, 2.686, 7.764], [-10.861, 2.69, 7.745], [-4.678, 2.688, 7.748], [-9.336, -0.001, 7.775], [-6.204, 0.0, 7.779], [-0.046, 5.384, 9.612], [-3.063, 5.381, 9.626], [-7.766, 2.684, 9.688], [-1.561, 2.686, 9.645], [-10.833, 2.679, 9.653], [-4.71, 2.678, 9.655], [-6.178, 5.367, 9.707], [-9.37, 5.365, 9.703], [-7.774, 4.521, 10.263], [-12.417, 1.811, 10.224], [-3.127, 1.811, 10.231], [-4.592, 4.468, 10.28], [-10.955, 4.466, 10.284], [-1.549, 4.454, 10.294], [-9.323, 1.765, 10.319], [-6.216, 1.763, 10.344], [-7.827, 2.823, 12.145], [-12.028, 0.427, 12.309], [-3.605, 0.428, 12.312], [-12.052, 3.143, 12.395], [-3.578, 3.139, 12.395], [-7.819, 0.163, 12.585], [-5.709, 1.704, 13.548], [-9.928, 1.702, 13.588], [-9.976, 4.384, 13.627], [-5.659, 4.388, 13.628], [-1.607, 4.418, 13.691], [-1.604, 1.73, 13.779], [-7.814, 3.296, 14.825], [-11.945, 0.293, 15.084], [-3.698, 0.299, 15.088], [-3.702, 2.99, 15.218], [-11.945, 2.985, 15.228], [-7.818, 0.62, 15.355], [-9.861, 4.394, 16.502], [-9.964, 1.702, 16.534], [-1.611, 4.399, 16.523], [-1.612, 1.71, 16.566], [-5.78, 4.397, 16.504], [-5.677, 1.704, 16.531], [-7.822, 0.139, 18.167], [-7.821, 2.828, 17.675], [-11.974, 0.435, 17.907], [-11.99, 3.133, 18.057], [-3.671, 0.426, 17.914], [-3.656, 3.123, 18.048], [-9.905, 1.735, 19.381], [-9.979, 4.425, 19.364], [-1.611, 1.698, 19.387], [-1.614, 4.389, 19.458], [-5.741, 1.733, 19.38], [-5.665, 4.423, 19.365], [-7.823, 3.308, 20.505], [-7.823, 0.63, 20.93], [-12.028, 2.992, 20.918], [-12.013, 0.302, 20.773], [-3.62, 3.0, 20.91], [-3.634, 0.31, 20.781]]}}], "run_times": ["structure search with the learned potential PET-MAD, 3 runs (77 to 241 atoms): 557 to 1,370 s each on 16 vCPUs (AMD EPYC).", "r²SCAN relaxation in our DFT code, 2 runs (204 to 241 atoms): 700 to 1,050 s each on 16 vCPUs (AMD EPYC).", "r²SCAN single point in our DFT code (241 atoms): 1,508 s on 16 vCPUs (AMD EPYC).", "r²SCAN single point in our DFT code (204 atoms): 205 s on 16 vCPUs (AMD EPYC)."]}